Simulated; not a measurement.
{"formula": "Ta3MoSe2S6", "space_group": "Imm2", "property": "electric field gradients and quadrupole couplings", "method": {"name": "r²SCAN+rVV10", "program": "dft", "known_error": "In our tests on 74 crystals, none a known magnet or with a U, 83 quadrupole couplings lay typically 10% from the measured ones, but small ones can be far off, and in four salts with nearly degenerate d orbitals Fe's Mössbauer splittings were mostly 1.6 to 3 times too large."}, "notes": ["The gradients are for atoms at rest. Vzz is the tensor's principal value of largest size. A coupling is the size of eQVzz/h, for the isotope's tabulated quadrupole moment Q (Stone, IAEA, INDC(NDS)-0833, 2021). A site's number counts its element's sites in the structure's order.", "Spin–orbit coupling is left out, which can move the gradients at and beside Ta. In our tests it moved some heavy elements' by next to nothing, and Bi's in Bi₂Se₃ by over half.", "The remaining notes are on the crystal's structure and ground state.", "The magnetic orders were compared without spin–orbit coupling, which is strong on Ta, and can change which is lowest.", "r²SCAN+rVV10 can give a metal moments that are too large, or that the real one lacks, and can choose the wrong order."], "caution": "Some of these results are doubtful; see the notes after them.", "values": {"sites": {"Ta1": {"Vzz_1e21_V_per_m2": -16.6, "asymmetry": 0.3, "isotope": "181Ta", "quadrupole_coupling_size_MHz": 1273, "highest_NQR_line_MHz": 270}, "Ta2": {"Vzz_1e21_V_per_m2": -17.1, "asymmetry": 0.09, "isotope": "181Ta", "quadrupole_coupling_size_MHz": 1309, "highest_NQR_line_MHz": 280}, "Mo": {"Vzz_1e21_V_per_m2": -7.46, "asymmetry": 0.03, "isotope": "95Mo", "quadrupole_coupling_size_MHz": 3.97, "highest_NQR_line_MHz": 1.19}, "Se": {"Vzz_1e21_V_per_m2": -11.3, "asymmetry": 0.67}, "S1": {"Vzz_1e21_V_per_m2": -3.47, "asymmetry": 0.03, "Vzz_axis": "along b", "isotope": "33S", "quadrupole_coupling_size_MHz": 5.82, "highest_NQR_line_MHz": 2.91}, "S2": {"Vzz_1e21_V_per_m2": -3.46, "asymmetry": 0.04, "isotope": "33S", "quadrupole_coupling_size_MHz": 5.81, "highest_NQR_line_MHz": 2.91}, "S3": {"Vzz_1e21_V_per_m2": 3.82, "asymmetry": 0.91, "Vzz_axis": "at 27° to its shortest bond (to Mo)", "isotope": "33S", "quadrupole_coupling_size_MHz": 6.41, "highest_NQR_line_MHz": 3.62}}}, "structure": {"cell": {"a": 3.326, "b": 24.745, "c": 5.762}, "sites": [["Ta", "2a", 0, 0, 0], ["Ta", "4d", 0, 0.2502, 0.0147], ["Mo", "2b", 0, 0.5, 0.0236], ["Se", "4d", 0, 0.0661, 0.3492], ["S", "4d", 0, 0.187, 0.6837], ["S", "4d", 0, 0.3128, 0.6825], ["S", "4d", 0, 0.4372, 0.3449]], "relaxed_in": "r²SCAN+rVV10", "starting_structure": "a calculated one, made by putting other elements into a structure from the Materials Project or the Crystallography Open Database and relaxing it with the learned potential PET-OMat"}, "ground_state": {"method": "r²SCAN+rVV10", "program": "dft", "energy_above_hull_meV_per_atom": 0, "magnetic_order": "antiferromagnetic"}, "notes_on_the_results": {"notes": ["By Löwdin's projections, S1's p orbital along the axis of Vzz holds 1.55 electrons, and the two across it 1.45 each on average; S2's p orbital along the axis of Vzz holds 1.55 electrons, and the two across it 1.45 each on average; S3's p orbital along the axis of Vzz holds 1.41 electrons, and the two across it 1.50 each on average. These counts move charge from anions to cations, so they compare only between sites with like neighbours, and to about 0.03 electron. In our tests an imbalance of under 0.2 electron followed the gradient poorly.", "At Ta1, Ta2, Mo and Se, a coarser mesh of k-points may change the gradient by up to a quarter, or by 0.04 × 10²¹ V/m² where it is small.", "The gradients are those of the magnetic state, whose order, uneven filling of the orbitals or slight distortion can give a site a gradient or an asymmetry that the structure's symmetry forbids. Where it makes a site's atoms differ, the largest is given. Vzz runs from −3.47 to −3.24 at S1, from −3.46 to −3.18 at S2 and from −17.1 to −15.9 at Ta2. An NQR line leaves out the hyperfine field of that order, which would split it.", "Where the asymmetry is near 1, Vzz's sign and axis say little."]}, "run_times": {"this_property": ["r²SCAN+rVV10 single point with electric field gradients, 2 runs (24 atoms, spin-polarised): 3.5 min (225 k-points) and 5.9 min (480 k-points) on 16 vCPUs (AMD EPYC).", "r²SCAN+rVV10 single point (24 atoms, 324 k-points, spin-polarised): 6.6 min on 16 vCPUs (AMD EPYC).", "Together these used 4.2 vCPU-hours."]}}